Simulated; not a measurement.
{"formula": "NH4MnAs3S6", "space_group": "R3", "property": "magnetic ordering temperature, exchange couplings and magnons", "method": {"name": "r²SCAN fit to collinear orders' energies, with a classical Monte Carlo", "program": "The DFT code and UppASD 6.0.2", "known_error": "On insulators in our tests, it came within a quarter of the measured ordering temperature for 8 of 17, and was mostly too high."}, "notes": ["These values belong to the calculated collinear order, which may well not be the real one, and another order would have others.", "The couplings are from the energies of collinear orders, with the relaxed crystal held. 6 runs were made, in cells of up to 30 atoms. The k-meshes have 16 points.", "The model leaves out anisotropy, which can hold a collinear order against a small gain.", "The Curie–Weiss temperature is much rougher than an ordering temperature, and can have the wrong sign where couplings compete.", "A coupling's neighbours are the number of such pairs that an atom of its first site has, on average.", "With the same couplings, quantum spins S would have mean-field and Curie–Weiss temperatures (S + 1)/S times as large as these classical ones.", "For Cr, Mn, Fe and Ni, r²SCAN's couplings are about 1.2 to 2.2 times too strong (judging by Alaei et al., arXiv:2504.15764). Classical spins order too low, which partly hides that in the temperature.", "The remaining notes are on the crystal's structure and ground state.", "r²SCAN can choose the wrong magnetic order, or give one to a crystal that really has none."], "caution": "Some of these results are doubtful; see the notes after them.", "values": {"neel_temperature_K": null, "mean_field_temperature_K": null, "curie_weiss_temperature_K": -17, "model_keeps_the_order": false, "magnon_bandwidth_meV": null, "mean_spins_with_what_they_induce_μB": {"Mn": 5.0}, "chief_couplings": [{"pair": "Mn–Mn", "distance_Å": 6.51, "neighbours": 6, "spins": "67% opposed", "J_meV": -0.22}, {"pair": "Mn–Mn", "distance_Å": 9.14, "neighbours": 6, "spins": "67% opposed", "J_meV": -0.51}]}, "structure": {"cell": {"a": 9.262, "c": 11.117}, "sites": [["N", "3a", 0, 0, 0], ["H", "3a", 0, 0, 0.0922], ["H", "9b", 0.0488, 0.1214, 0.9707], ["Mn", "3a", 0, 0, 0.3807], ["As", "9b", 0.15, 0.4415, 0.3285], ["S", "9b", 0.0454, 0.8108, 0.5488], ["S", "9b", 0.1305, 0.4156, 0.9282]], "relaxed_in": "r²SCAN", "starting_structure": "a measured one from the Crystallography Open Database"}, "ground_state": {"method": "r²SCAN", "program": "dft", "energy_above_hull_meV_per_atom": 0, "magnetic_order": "antiferromagnetic"}, "notes_on_the_results": {"notes": ["They are fitted to E = −Σ J e·e over pairs of unit vectors, so a positive J favours parallel spins. There are 2 couplings, out to 9.1 Å, which take in those of longer bonds. The fit misses the energies by 0.02 meV per spin, where those energies span 3.0 meV per spin.", "All of one atom's couplings add up to: Mn +1.48 meV. In such a sum each counts as positive where it favours this order. In the model, parallel spins lie 3.0 meV per spin above this order, with the structure held.", "Cooled in UppASD, the model ends in a spiral or canted state, 0.84 meV per spin below this order. That gain is 53.2% of the cooled state's energy. In that state the Mn–Mn pairs at 6.51 Å that are opposed in this order have a mean cosine of −0.12, and the Mn–Mn pairs at 9.14 Å that are parallel in this order have a mean cosine of −0.97.", "In a classical Monte Carlo (UppASD) the cooled state orders at 8.6 K, against 12 K in mean field. Since that state isn't the collinear order that was calculated, neither of its temperatures is given as a value. The order's stiffness depends on distant couplings, which stand in for all longer ones, so the Monte Carlo's figure is rough.", "The remaining notes are on the crystal's structure and ground state.", "Without a U, the gap in r²SCAN of a compound with moments on an open d shell can be several times too narrow."]}, "run_times": {"this_property": ["r²SCAN single point, 4 runs (30 atoms, 16 k-points, spin-polarised): 11 to 15 s each on 16 vCPUs (AMD EPYC), summing to 51 s.", "r²SCAN single point, 2 runs (30 atoms, 16 k-points, spin-polarised): 15 to 18 s each on 4 vCPUs (AMD EPYC).", "UppASD, classical Heisenberg Monte Carlo temperature scan with the model's ground state (2 spins and 12 couplings per cell, supercells of some thousands of spins): 34 s on 16 vCPUs (AMD EPYC).", "Together these used 25 vCPU-minutes."]}}